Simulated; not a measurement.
{"material": "amorphous In₆₅Si₂₃Ga₁₂ oxide", "family": "amorphous oxide semiconductors", "design": {"base": "In", "second": "Ga", "second_percent": 12, "third": "Si", "third_percent": 23, "fourth": null, "fourth_percent": 0}, "nominal_atomic_percent": {"Ga": 4.59, "In": 24.86, "O": 61.76, "Si": 8.8}, "method": "One cell of this glass, which learned potentials quenched from the melt and DFT then relaxed. One cell's values scatter about the glass's. Springs kept the hot anions from pairing. So fast a quench leaves more disorder than a real glass has, and the composition may really crystallise or unmix. VASP then calculated the cells in r²SCAN+rVV10 at one k-point, without spin. A cell counts as relaxed if no force is over 0.15 eV/Å. A learned potential proposes how the ions follow a strain or a field, and directions in which it slides are pinned. That can leave one cell's modulus a fifth too high. The moduli are Voigt's averages, an upper bound. Neighbours are counted within 1.32 times the cation's usual distance to its three nearest anions, and their means are over the cations. The mean bond length averages each kind of bond's median. The formation energy is from the elements' crystals and molecules, whose runs had their own cutoff and k-meshes, with no correction. The electrons' responses are plain r²SCAN's. ε∞ is from our DFT code, by perturbation theory on a 3×3×3 mesh, with the cells as VASP had relaxed them. The ions' part of κ is VASP's, with Born charges from a finite field at one k-point. The spectrum is VASP's, of independent electrons on a 3×3×3 mesh, with the empty bands raised by HSE06's shift. Tauc's line is fitted where α is 30,000 to 200,000 per cm, and no gap is given where it ends well below the cells' lowest transitions. The index is at 633 nm, from our DFT code's ε∞, with that spectrum's dispersion.", "check_against_measurements": {"summary": "Against measurements on dense films and bulk glasses of oxides and oxynitrides, this method's mean error, and its root-mean-square error in a change, were: density 1% low and 5% (45 cases); Young's modulus 18% low and 21% (29 cases); index 1% high and 3% (34 cases); dielectric constant κ 3% low and 37% (76 cases); Tauc gap 13% low and 23% (31 cases, and 1 with no value). Over amorphous materials of all sorts, they were 1% high and 2% for 50 bond lengths, and 1% high and 13% for 53 coordination numbers. No formation energy or thermal conductivity was compared. Those cases had ε∞ from VASP's finite field at one k-point, so the index and κ with our DFT code's ε∞ haven't been compared with measurements.", "properties": {"density": {"bar": "met", "least_change_taken_as_resolved": "12%"}, "Young's modulus": {"bar": "missed, with an error in a change of 21% (23% among films), against a bar of 11% and 64% for predicting no change", "least_change_taken_as_resolved": "26%"}, "refractive index": {"bar": "missed, with an error in a change of 4.1% among films, against a bar of 3.5% and 19% for predicting no change", "least_change_taken_as_resolved": "7%"}, "dielectric constant κ": {"bar": "missed, with an error in a change of 37% (45% among films), against a bar of 15% and 90% for predicting no change", "least_change_taken_as_resolved": "57%"}, "mean bond length": {"bar": "missed, with an error in a change of 2.7% among films, against a bar of 2% and 22% for predicting no change", "least_change_taken_as_resolved": "4%"}, "mean coordination number": {"bar": "missed, with an error in a change of 13% (15% among films), against a bar of 10% and 69% for predicting no change", "least_change_taken_as_resolved": "17%"}}}, "atoms_in_the_cell": {"Ga": 5, "In": 25, "O": 63, "Si": 9}, "density_g_per_cm3": 5.545, "youngs_modulus_gpa": 103.464, "mean_coordination": 5.179, "mean_bond_length_angstrom": 2.038, "formation_energy_ev_per_atom": -2.096, "static_dielectric_constant": 12.01, "refractive_index": 1.947, "bulk_modulus_gpa": 101.772, "shear_modulus_gpa": 38.88, "electronic_dielectric_constant": 3.653, "hse06_gap_between_levels_at_gamma_ev": 2.929, "failures": [], "structure_from_the_learned_potential": {"cubic_cell_side_angstrom": 11.059, "positions_angstrom": {"Ga": [[4.086, 5.576, 5.693], [4.773, 2.652, 4.457], [2.467, 2.949, 1.696], [3.122, 9.72, 6.244], [10.482, 2.331, 3.727]], "In": [[0.896, 7.324, 5.327], [3.242, 2.637, 7.488], [1.064, 6.754, 10.544], [2.24, 0.632, 10.777], [7.622, 10.921, 10.586], [7.437, 5.072, 7.064], [5.674, 0.05, 5.362], [7.193, 1.877, 2.193], [6.663, 8.97, 2.499], [9.539, 10.851, 5.874], [4.452, 8.722, 0.19], [5.088, 1.706, 10.188], [6.805, 4.262, 0.043], [3.693, 0.341, 2.72], [6.009, 7.925, 5.859], [10.609, 2.836, 6.885], [7.489, 7.269, 10.154], [5.803, 9.668, 8.692], [8.848, 7.985, 4.696], [1.781, 3.803, 4.482], [4.705, 5.621, 8.938], [3.414, 8.232, 3.512], [10.981, 3.438, 10.376], [9.746, 8.432, 7.888], [6.285, 5.573, 3.173]], "O": [[9.469, 4.494, 7.653], [1.554, 2.985, 6.358], [3.64, 4.668, 7.367], [10.06, 10.519, 7.885], [6.884, 3.083, 7.12], [9.356, 4.647, 2.653], [6.776, 3.835, 2.165], [10.96, 6.552, 6.98], [3.181, 2.388, 3.514], [9.465, 0.657, 10.353], [7.986, 7.645, 6.608], [6.908, 5.499, 9.176], [2.012, 10.203, 7.53], [0.673, 10.777, 9.671], [10.296, 6.494, 4.252], [5.442, 10.605, 10.515], [9.062, 1.704, 7.861], [4.903, 6.942, 4.29], [1.396, 2.455, 0.275], [7.551, 0.621, 6.138], [5.34, 5.739, 1.103], [0.2, 2.019, 8.797], [2.808, 8.036, 5.662], [9.213, 1.397, 2.785], [8.001, 5.171, 4.922], [2.36, 5.684, 4.878], [3.105, 5.949, 10.508], [5.066, 3.78, 10.044], [10.342, 3.884, 4.867], [0.853, 8.194, 8.927], [3.747, 1.591, 1.003], [2.068, 10.531, 1.598], [5.55, 6.172, 6.818], [0.715, 8.329, 0.713], [3.651, 10.415, 4.612], [5.077, 4.398, 4.581], [10.628, 10.288, 1.947], [7.587, 7.261, 3.228], [7.883, 10.645, 1.714], [1.333, 8.668, 3.339], [0.519, 5.07, 9.138], [0.826, 3.0, 2.839], [9.111, 3.681, 0.195], [6.571, 8.444, 0.544], [4.638, 9.565, 2.231], [5.72, 1.273, 3.553], [4.523, 1.734, 6.041], [6.893, 1.851, 0.179], [3.366, 1.4, 9.084], [4.97, 9.602, 6.831], [9.022, 10.051, 3.965], [9.506, 6.762, 9.12], [2.905, 9.642, 10.019], [10.401, 8.881, 5.861], [6.558, 9.425, 4.549], [10.964, 5.406, 0.65], [3.367, 7.345, 1.541], [2.955, 4.69, 1.845], [8.189, 5.997, 0.671], [7.852, 9.173, 9.192], [6.601, 0.816, 8.581], [10.641, 1.361, 5.271], [5.169, 7.74, 9.412]], "Si": [[3.717, 5.825, 0.997], [9.454, 5.101, 4.204], [9.276, 10.803, 2.572], [9.442, 5.053, 1.064], [7.481, 1.646, 7.464], [10.361, 0.62, 9.032], [0.937, 9.354, 1.892], [1.639, 9.599, 8.987], [10.402, 5.71, 8.209]]}}, "structure_relaxed_by_dft": {"cubic_cell_side_angstrom": 11.029, "positions_angstrom": {"Ga": [[4.043, 5.564, 5.703], [4.768, 2.636, 4.458], [2.491, 2.941, 1.7], [3.088, 9.707, 6.209], [10.468, 2.362, 3.74]], "In": [[0.875, 7.295, 5.29], [3.228, 2.606, 7.48], [1.047, 6.759, 10.518], [2.235, 0.619, 10.745], [7.564, 10.706, 10.666], [7.436, 5.117, 7.034], [5.688, 0.04, 5.353], [7.17, 1.88, 2.162], [6.696, 8.943, 2.499], [9.525, 10.812, 5.867], [4.444, 8.723, 0.186], [5.096, 1.696, 10.136], [6.809, 4.24, 0.003], [3.734, 0.332, 2.694], [5.982, 7.888, 5.841], [10.572, 2.814, 6.895], [7.476, 7.256, 10.107], [5.762, 9.67, 8.638], [8.801, 7.963, 4.679], [1.798, 3.785, 4.489], [4.68, 5.607, 8.919], [3.395, 8.218, 3.494], [10.967, 3.437, 10.369], [9.689, 8.399, 7.876], [6.246, 5.552, 3.159]], "O": [[9.446, 4.459, 7.662], [1.549, 2.95, 6.348], [3.595, 4.639, 7.362], [10.047, 10.482, 7.862], [6.891, 3.112, 7.081], [9.308, 4.59, 2.645], [6.671, 3.825, 2.116], [10.951, 6.484, 6.941], [3.178, 2.355, 3.509], [9.369, 0.544, 10.356], [7.953, 7.453, 6.577], [6.89, 5.483, 9.144], [1.971, 10.215, 7.487], [0.646, 10.756, 9.661], [10.24, 6.481, 4.212], [5.367, 10.575, 10.47], [9.004, 1.672, 7.918], [4.898, 6.941, 4.252], [1.397, 2.437, 0.295], [7.557, 0.655, 6.098], [5.35, 5.856, 1.048], [0.162, 2.007, 8.813], [2.786, 8.012, 5.646], [9.183, 1.449, 2.817], [7.941, 5.118, 4.878], [2.343, 5.681, 4.844], [3.088, 5.965, 10.461], [5.03, 3.776, 10.028], [10.32, 3.897, 4.886], [0.811, 8.18, 8.881], [3.766, 1.578, 0.993], [2.125, 10.444, 1.573], [5.472, 6.182, 6.835], [0.608, 8.313, 0.721], [3.664, 10.356, 4.563], [5.044, 4.392, 4.582], [10.645, 10.367, 1.939], [7.57, 7.218, 3.187], [7.854, 10.684, 1.805], [1.304, 8.648, 3.335], [0.551, 5.054, 9.131], [0.839, 3.029, 2.83], [9.071, 3.681, 0.183], [6.793, 8.649, 0.47], [4.692, 9.51, 2.211], [5.717, 1.256, 3.544], [4.51, 1.699, 6.034], [6.896, 1.796, 0.148], [3.349, 1.379, 9.071], [4.938, 9.565, 6.785], [9.08, 10.016, 3.955], [9.503, 6.725, 9.113], [2.875, 9.584, 9.962], [10.346, 8.82, 5.87], [6.636, 9.385, 4.579], [10.943, 5.39, 0.674], [3.31, 7.36, 1.522], [3.027, 4.678, 1.831], [8.166, 6.001, 0.67], [7.814, 9.117, 9.025], [6.473, 0.815, 8.479], [10.62, 1.362, 5.28], [5.183, 7.733, 9.444]], "Si": [[3.717, 5.85, 0.973], [9.41, 5.079, 4.189], [9.284, 10.833, 2.594], [9.41, 5.045, 1.069], [7.436, 1.655, 7.444], [10.261, 0.614, 9.028], [0.921, 9.343, 1.885], [1.596, 9.59, 8.944], [10.398, 5.673, 8.191]]}}, "run_times": ["r²SCAN response to a field in our DFT code, 4 runs (102 atoms): 27 to 31 s each on one H100."]}